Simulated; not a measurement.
{"formula": "Gd4BC2Br3", "space_group": "P2_1/m", "property": "band gap", "method": {"name": "HSE06, without phonons or spin–orbit coupling", "program": "dft", "known_error": "In our tests HSE06 left no gap in two magnets that are measured to have one of about 1 eV or more."}, "notes": ["The calculation keeps the crystal's symmetry, so it could miss a gap that needs orbitals or charges to order, or atoms to pair.", "The remaining notes are on the crystal's structure and ground state.", "r²SCAN can choose the wrong magnetic order in a metal."], "caution": "The crystal's structure or ground state is in some doubt; see the notes after the results.", "structure": {"cell": {"a": 9.671, "b": 3.69, "c": 12.524, "beta": 106.62}, "sites": [["Gd", "2e", 0.0424, 0.25, 0.1937], ["Gd", "2e", 0.2156, 0.25, 0.733], ["Gd", "2e", 0.7438, 0.25, 0.9802], ["Gd", "2e", 0.8751, 0.25, 0.5404], ["B", "2e", 0.036, 0.25, 0.9796], ["C", "2e", 0.128, 0.25, 0.8947], ["C", "2e", 0.9502, 0.25, 0.3653], ["Br", "2e", 0.3613, 0.25, 0.5561], ["Br", "2e", 0.5342, 0.25, 0.1324], ["Br", "2e", 0.7152, 0.25, 0.7285]], "relaxed_in": "r²SCAN", "starting_structure": "a measured one from the Crystallography Open Database"}, "values": {"band_gap_eV": 0.0}, "ground_state": {"method": "r²SCAN", "program": "dft", "energy_above_hull_meV_per_atom": 0, "band_gap_eV": 0.0, "magnetic_order": "ferromagnetic", "kind_of_order_is_decided_in_this_method": false}, "notes_on_the_results": {"notes": ["Neither spin has a gap at the Fermi level in HSE06.", "The remaining notes are on the crystal's structure and ground state.", "The magnetic order is undecided, since the lowest states are too close to rank with confidence."]}, "run_times": {"this_property": ["HSE06 single point with band energies, 2 runs (20 atoms, 42 k-points, bands at 13 k-points, spin-polarised): 96 s to 1.7 min each on 32 vCPUs (AMD EPYC).", "PBEsol+U single point, 2 runs (20 atoms, 8 k-points, spin-polarised): 18 s each on 4 vCPUs (AMD EPYC).", "PBEsol+U search for the lowest filling of the orbitals (20 atoms, 8 k-points, spin-polarised, light settings): 87 s on 4 vCPUs (AMD EPYC).", "Together these used 1.9 vCPU-hours."]}}